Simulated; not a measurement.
{"formula": "Cs3NpF7", "space_group": "Cm", "property": "band gap", "method": {"name": "HSE06, without phonons or spin–orbit coupling", "program": "dft", "known_error": "We have no test on such magnets, and in our tests on four magnetic dioxides of actinides HSE06 missed the measured gap by 0.3 eV on average."}, "notes": ["Whether the gap is direct is judged in the zone of the magnetic cell, which is twice as large as the crystal's primitive cell and folds its bands.", "Spin–orbit coupling, which is left out, splits a partly filled f shell, and may change this gap markedly.", "The remaining notes are on the crystal's structure and ground state.", "A partly filled 5f shell has several states in r²SCAN, and a calculation can end in one that is up to 0.1 eV per atom above the lowest, with another gap and another ranking of the magnetic orders.", "The ground state's moments on neptunium are the spins alone, without the orbital moments that spin–orbit coupling brings. The real moments on neptunium, and their order, may be quite different, or they may vanish.", "r²SCAN puts the filled 5f levels of neptunium too high and the empty ones too low, so the real gap may be much wider than r²SCAN's, as it was by 1.5 to 2 eV in our tests of three dioxides.", "r²SCAN can choose the wrong magnetic order, or give one to a crystal that really has none."], "values": {"band_gap_eV": 4.27, "gap_type": "direct", "least_direct_gap_eV": 4.27, "band_gap_with_spin_orbit_eV": null}, "structure": {"cell": {"a": 9.469, "b": 8.97, "c": 7.663, "beta": 124.33}, "sites": [["Cs", "2a", 0, 0, 0], ["Cs", "4b", -0.0001, 0.2611, 0.5082], ["Np", "2a", 0.458, 0, 0.9774], ["F", "2a", 0.1627, 0, 0.769], ["F", "2a", 0.367, 0, 0.1904], ["F", "2a", 0.6271, 0, 0.863], ["F", "4b", 0.1261, 0.3292, 0.212], ["F", "4b", 0.3706, 0.2056, 0.7772]], "relaxed_in": "r²SCAN", "starting_structure": "a calculated one from the Alexandria database"}, "ground_state": {"method": "r²SCAN", "program": "dft", "energy_above_hull_meV_per_atom": 0, "band_gap_eV": 1.96, "band_gap_with_spin_orbit_eV": 1.82, "magnetic_order": "antiferromagnetic"}, "notes_on_the_results": {"notes": ["HSE06 with spin–orbit coupling isn't set up here for magnets. The change that the coupling makes in r²SCAN would leave a gap of 4.13 eV, but what it does to this partly filled shell there needn't hold in HSE06."]}, "run_times": {"this_property": ["HSE06 single point with band energies, 2 runs (22 atoms, 18 k-points, bands at 6 k-points, spin-polarised): 6.5 to 17 min each on 32 vCPUs.", "PBEsol+U single point, 2 runs (22 atoms, 9 k-points, spin-polarised): 29 to 84 s each on 4 vCPUs (Intel Xeon).", "PBEsol+U single point (22 atoms, 9 k-points, spin-polarised): 48 s on 16 vCPUs (AMD EPYC).", "PBEsol+U search for the lowest filling of the orbitals (22 atoms, 9 k-points, spin-polarised, light settings): 7.2 min on 4 vCPUs (Intel Xeon).", "Together these used 13 vCPU-hours."]}}